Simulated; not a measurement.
{"formula": "C6H2BrF3", "space_group": "Pc", "property": "effective masses", "method": {"name": "r²SCAN+rVV10 without spin–orbit coupling or phonons, as the bare bands' conductivity masses, averaged over each edge's carriers at 300 K", "program": "The DFT code and BoltzTraP2 26.3.1"}, "notes": ["A carrier's mass is the harmonic mean over directions.", "The distance to the next band is the least at one k-point, among the states within 0.1 eV of the edge.", "Values are capped at 50 mₑ. A heavier mass is only rough, and the interpolation's noise can make it far too light.", "Coordinates of k are in the reciprocal axes of the conventional cell.", "The remaining notes are on the crystal's structure and ground state.", "In a crystal of molecules, the gap in r²SCAN+rVV10 was typically 35 to 45% narrower than by G₀W₀ in our tests."], "structure": {"cell": {"a": 5.912, "b": 3.798, "c": 13.401, "beta": 97.59}, "sites": [["C", "2a", 0, 0.0709, 0], ["C", "2a", 0.0195, 0.1251, 0.8989], ["C", "2a", 0.1659, 0.176, 0.0767], ["C", "2a", 0.2162, 0.2921, 0.8767], ["C", "2a", 0.3574, 0.3391, 0.0491], ["C", "2a", 0.3881, 0.4013, 0.9501], ["H", "2a", 0.1452, 0.1298, 0.1545], ["H", "2a", 0.5383, 0.4679, 0.4302], ["Br", "2a", 0.796, 0.9675, 0.7963], ["F", "2a", 0.2409, 0.3493, 0.7801], ["F", "2a", 0.5215, 0.4425, 0.122], ["F", "2a", 0.8147, 0.0929, 0.5244]], "relaxed_in": "r²SCAN+rVV10", "starting_structure": "a measured one from the Crystallography Open Database"}, "values": {"electron_mass_mₑ": 6.6, "electron_masses_by_direction_mₑ": {"along b": 4.0, "at 13° from [101]": 7.6, "at 29° from [10−1]": 14}, "electron_density_of_states_mass_mₑ": 8.7, "effective_density_of_conduction_states_at_300_K_per_cm3": 6.4e+20, "conduction_bottom_at": "near k = (0.44, 0, 0.1)", "distance_to_the_next_conduction_band_eV": 0.0, "hole_mass_mₑ": 5.7, "hole_masses_by_direction_mₑ": {"at 23° from [101]": 3.4, "along b": 4.7, "at 20° from [10−1]": "over 50"}, "hole_density_of_states_mass_mₑ": 7.7, "effective_density_of_valence_states_at_300_K_per_cm3": 5.3e+20, "valence_top_at": "Γ", "distance_to_the_next_valence_band_eV": 0.0}, "ground_state": {"method": "r²SCAN+rVV10", "program": "dft", "energy_above_hull_meV_per_atom": 290, "magnetic_order": "none"}, "notes_on_the_results": {"notes": ["Holes, whose edge lies at Γ: 3.41 mₑ at 23° from [101], 4.70 along b and 55 at 20° from [10−1], with a harmonic mean of 5.73. Their density-of-states mass, with all bands and valleys, is 7.68 mₑ. At the edge's own wavevector, the next band lies 0.09 eV lower. Among the states within 0.1 eV of the edge, that vertical distance falls to zero.", "The remaining notes are on the crystal's structure and ground state.", "Its volume ends 5% smaller than in the measured structure from which it began. The calculation leaves out thermal and zero-point expansion."], "on_the_method": {"known_error": "We have no test on crystals of molecules or on bands as narrow as its electrons' and holes', whose masses depend strongly on the functional, and whose real carriers often hop as small polarons."}}, "run_times": {"this_property": ["r²SCAN+rVV10 single point with band energies, 5 runs (24 atoms, 36 k-points): from 13 s (bands at 52 k-points) to 29 s (bands at 320 k-points) on 16 vCPUs (AMD EPYC), summing to 1.7 min.", "r²SCAN+rVV10 single point with band energies (24 atoms, 36 k-points, bands at 1 k-point): 14 s on 4 vCPUs (AMD EPYC).", "BoltzTraP2, band interpolation and Boltzmann transport (24 atoms, 8 bands, 555 irreducible k-points): 5 s on 4 vCPUs (AMD EPYC).", "Together these used 28 vCPU-minutes."]}}